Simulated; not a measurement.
{"formula": "MgSb4Se7", "space_group": "P-3m1", "property": "spin–orbit splittings at the band edges", "method": {"name": "r²SCAN with spin–orbit coupling", "program": "dft", "known_error": "In our tests on 11 semiconductors with no atom heavier than tellurium, r²SCAN's split-off energies were typically 5% under the measured ones (in Carrier and Wei, arXiv:cond-mat/0403409), while its gaps are usually too narrow, and its spin splittings have had only one test against measurement (Sakano et al., arXiv:1205.3005)."}, "notes": ["The bands, and so the gap, were made self-consistent with spin–orbit coupling, with no atom moved.", "The crystal has an inversion, which with time reversal keeps every level twofold, so no band's spins are split.", "The remaining notes are on the crystal's structure and ground state.", "The ground state's two gaps alone don't show whether spin–orbit coupling has inverted the bands.", "With spin–orbit coupling a gap in r²SCAN+rVV10 is usually too narrow, unless the bands are inverted, so it needn't be nearer the real one than the gap without."], "caution": "Some of these results are doubtful; see the notes after them.", "structure": {"cell": {"a": 4.014, "c": 22.514}, "sites": [["Mg", "1a", 0, 0, 0], ["Sb", "2d", "1/3", "2/3", 0.1525], ["Sb", "2d", "1/3", "2/3", 0.4164], ["Se", "1b", 0, 0, 0.5], ["Se", "2c", 0, 0, 0.2203], ["Se", "2d", "1/3", "2/3", 0.6525], ["Se", "2d", "1/3", "2/3", 0.9341]], "relaxed_in": "r²SCAN+rVV10", "starting_structure": "a calculated one from the Alexandria database"}, "values": {"r²SCAN_gap_without_the_coupling_eV": 0.37, "r²SCAN_gap_with_the_coupling_eV": 0.25, "valence_top_at": "Γ", "conduction_bottom_at": "Γ", "valence_spin_splitting_meV": 0, "valence_spin_splitting_coefficient_α_eV_Å": 0, "conduction_spin_splitting_meV": 0, "conduction_spin_splitting_coefficient_α_eV_Å": 0}, "ground_state": {"method": "r²SCAN+rVV10", "program": "dft", "energy_above_hull_meV_per_atom": 24, "magnetic_order": "none"}, "notes_on_the_results": {"notes": ["In so narrow a gap the coupling may have inverted the bands, which this calculation doesn't check.", "Without the coupling, neither edge is a threefold level that lies clear of the other bands, so no split-off energy is given.", "The remaining notes are on the crystal's structure and ground state.", "In r²SCAN+rVV10, a gap as narrow as this crystal's is often half the real one, or less."]}, "run_times": {"this_property": ["r²SCAN single point, 2 runs (12 atoms): 5 s (36 k-points) and 11 s (162 k-points) on 4 vCPUs (AMD EPYC).", "r²SCAN single point with band energies (12 atoms, 144 k-points, bands at 71 k-points): 18 s on 16 vCPUs (Intel Xeon).", "r²SCAN single point with band energies (12 atoms, 144 k-points, bands at 7 k-points): 17 s on 4 vCPUs (AMD EPYC).", "r²SCAN+SOC single point with band energies (12 atoms, 98 k-points, with a search for the band edges): 2.2 min on 16 vCPUs (AMD EPYC).", "Together these used 42 vCPU-minutes."]}}